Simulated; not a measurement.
{"step": "H2O2* → 2 OH*", "covered_by": "(Cp)*, 4 in the cell, or 2.3 a nm²", "abbreviations": {"Cp": "cyclopentadienyl, C5H5"}, "face": "Mo(110)", "about": "Part of a network of reactions for the thermal atomic layer deposition of Mo on itself. The slab was cut from the crystal at rev-vdW-DF2's lattice (a = 3.149 Å), and is 6.7 Å thick, with its lowest 50% of atoms held. In rev-vdW-DF2's tests of this slab with Cl, CO and an adatom, a finer k-mesh than the energies' moved an energy of adsorption by up to 0.03 eV (1.5%), a wider cell (where the site was the same) by 0.02 eV (0.8%), and more held layers by 0.02 eV (0.9%), where the percentages are of those energies' mean size. ", "method": "Plane-wave PAW DFT in our DFT code. rev-vdW-DF2 made the structures and vibrations, from starts that learned potentials proposed, and r²SCAN+rVV10, optB88-vdW and RPBE are single points on those structures. optB88-vdW is close kin to rev-vdW-DF2, so their agreement shows little. RPBE has no dispersion, so it binds large fragments too weakly, to the slab and to each other. A star marks what is adsorbed. Energies are electronic, with no zero-point energy unless they say so. PET-MAD ran with D3 dispersion. The slab is Mo100, with its lowest 50 atoms held, in a cell of 1.75 nm² by 22.5 Å, with a dipole correction. Its k-mesh is 2×2 shifted for structures and 3×3 for energies, which are extrapolated from a Gaussian smearing of 0.2 eV. Each energy had a search for lower electronic states. rev-vdW-DF2's also tested for a magnet, and the other methods have spin only where it found one. In a bond or a structure the slab's atoms are marked (s) and the layer's (l), and z is from the slab's highest atom under the layer alone. Atoms count as bonded within 1.22 times the sum of their covalent radii plus 0.1 Å, and hollows of different stacking aren't told apart. Wavenumbers are with the slab held still, so by the reduced mass the stretch of a bond to one of its atoms is too low, by up to about half where that atom is much the lighter. The layer is held still too, so the stretch of a heavy atom's bond to one of its light atoms can be several times too low. The layer's copies are spectators, and whatever the equation names is added to them. Every structure has that same count, which stay whole on the slab but are arranged anew, and its energy is taken against the layer alone, as its own search arranged it, which needn't be the lowest way. What is added can squeeze the spectators into the rest of a small cell, which can cost more than on a wide face at this coverage. Only a metal atom that is added, bare or in a complex, may bond to spectators, and not if one of its ligands is their like. Any other bond to one counts as another species, and so as another step. Whether such a layer would form, or last at a process's temperature, isn't tested here. Each reactant and product is at its lowest found, in a cell of its own with the whole layer.", "the_layer_alone_in_rev-vdW-DF2": {"copies_by_their_bonds": {"C to 1 Mo; C to 2 Mo (×4)": 4}}, "search": "The learned potential PET-MAD began 18 scans and 40 guesses with the bonds half made, tried tops in 112 further arrangements of the spectators, and refined the lowest. DFT tried 4 of its lowest paths, and a lower one may exist. Moves between sites, of the spectators too, are taken to be faster than the step.", "known_errors": ["Against 15 barriers of small molecules on Ru, Rh, Ir and NiAl, derived from measurements (three are those of functionals that match molecular beams, one of them RPBE), the mean absolute error was 0.41 eV (46% of the mean size) in rev-vdW-DF2, 0.50 (55%) in r²SCAN+rVV10, 0.35 (39%) in optB88-vdW and 0.16 (18%) in RPBE. On average rev-vdW-DF2 put the 7 from the gas 0.56 eV (77%) too low, the 5 splittings on the surface 0.29 eV (31%) too low and the 3 recombinations 0.28 eV (22%) too high. In rev-vdW-DF2, 29 differences between them of over 0.2 eV (0.87 on average) were 58% off, and 86% had the right sign. So rev-vdW-DF2 missed our pass mark (0.2 eV and 25%, with differences under 50% off and 85% right in sign). RPBE met it. Trends between faces are barely tested. No measured case had a halogen, a precursor or a large ligand, or was on Mo or a silicide.", "That check is of clean faces. Among spectators only two values were checked, water's binding among O on Ru and CO's barrier to burning among O on Rh (with 0.44 of a layer, against the measured 0.5), and the mean absolute error was 0.18 eV (20% of the mean size) in rev-vdW-DF2, 0.33 (37%) in r²SCAN+rVV10, 0.18 (21%) in optB88-vdW and 0.27 (30%) in RPBE. These are too few for a pass.", "A lower arrangement may exist. A fragment that is no step's reactant has seldom had such a start.", "Of 161 random states and tops on covered faces, a search twice as long from another seed found one lower by over 0.1 eV for 29 (18%), by 1.12 eV at most, and only a higher one for 25. It found one for 1 of the 2 that had none.", "In 14 random cases with no spin in the narrower cells, VASP's r²SCAN+rVV10 gave the saddles' heights over their two ends within 0.008 eV of this program's on average (1.0% of their mean size), and 0.04 eV at worst."], "outcome": "On the lowest proposed path DFT found no saddle, and its start relaxed straight to the products. The top is no stationary point: DFT relaxed it with its reacting coordinates held where PET-MAD's path was highest, and with springs on any other bond within the adsorbate that was about to part.", "top_above_the_free_molecule_eV": {"covered": {"rev-vdW-DF2": -0.86, "r²SCAN+rVV10": -0.9, "optB88-vdW": -0.91, "RPBE": -0.12, "range": "0.79 eV, 113% of their mean size (0.05 eV without RPBE)", "signs": "agree"}}, "top_above_the_products_eV": {"covered": {"rev-vdW-DF2": 5.12, "r²SCAN+rVV10": 5.49, "optB88-vdW": 5.2, "RPBE": 4.57, "range": "0.92 eV, 18% of their mean size (0.37 eV without RPBE)"}}, "rates": {"about": "By transition-state theory, at kT/h over the highest in free energy of the top and the two sides, with no tunnelling, diffusion or count of equivalent paths. Where two fragments meet, a constant is per site, and is to be multiplied by both coverages. The adsorbate's atoms vibrate harmonically on a rigid slab, with imaginary modes and those under 50 cm⁻¹ raised to that, which understates the entropy of what is loosely bound. They leave out the layer's own vibrations and the entropy of its arrangements. The reactants apart have no energy here, so no rise to them is counted.", "°C": [200, 300, 400], "backward": {"rev-vdW-DF2_zero_point_change_to_the_top_eV": -0.03, "rev-vdW-DF2_prefactor_over_the_top_at_300_°C_per_s": "1.7e+14", "log10_rate_constant_per_s": {"rev-vdW-DF2": [-40.0, -30.5, -23.8], "r²SCAN+rVV10": [-44.0, -33.8, -26.6], "optB88-vdW": [-40.9, -31.2, -24.4], "RPBE": [-34.2, -25.7, -19.7], "range": [9.8, 8.1, 6.9], "range_without_RPBE": [4.0, 3.3, 2.8]}}}, "in_rev-vdW-DF2": {"apart": {"OH*": "O to 3 Mo"}, "along_the_path": {"top": {"eV_against_the_top_on_the_structures_mesh": 0.0, "parting_O1–O3_Å": 1.56, "bonded": "O to 1 Mo"}, "after": {"eV_against_the_top_on_the_structures_mesh": -4.72, "parting_O1–O3_Å": 2.8, "bonded": "O to 3 Mo; O to 2 Mo"}}, "at_the_top": {"bonds_to_the_slab_Å": {"O1–Mo(s)": [2.2]}, "own_bonds_Å": {"O1–H2": 0.99, "O1–O3": 1.56, "O3–H4": 1.0}, "bader_charge_e": -0.33, "bader_charges_e": {"O1": -0.72, "H2": 0.54, "O3": -0.63, "H4": 0.48}, "work_function_eV": {"the_layer_alone": 3.47, "with_it": 3.75}, "wavenumbers_cm-1": "392i 100i 44 104 167 336 451 540 1010 1236 3134 3344", "to_the_nearest_spectators_Å": ["H4–H(l) 2.27", "O1–H(l) 2.41", "H2–H(l) 2.73"], "structure_Å": "O1 0.00 0.00 2.15; H2 -0.54 -0.83 2.19; O3 -0.92 1.00 2.92; H4 -1.41 1.37 2.14; Mo(s) 0.10 0.15 -0.05; H(l) -3.32 2.34 2.90; H(l) 1.36 1.92 2.68; H(l) 0.46 -3.36 2.45"}}, "notes": ["H2O2* has no energy on this layer, as no state was found in which both stay whole, with no bond between them that would count as another species.", "On the clean face's lowest proposed path DFT found no saddle, as it only falls towards the products, so there is no top to compare.", "Some of the clean face's values are from a cell of another width."], "run_times": ["a search for a fragment's layers with the learned potential PET-MAD (190 atoms): 2,971 s on 16 vCPUs (AMD EPYC).", "anneals by molecular dynamics, and relaxations with a learned potential, and not DFT (140 atoms): 164 s on one shared H100.", "relaxations with a learned potential, and not DFT (140 atoms): 1 s on one shared H100.", "rev-vdW-DF2 relaxation of a slab in our DFT code, 4 runs (140 atoms): 162 to 389 s each on 16 vCPUs (AMD EPYC).", "rev-vdW-DF2 single point on a slab in our DFT code, with a search for lower electronic states, 4 runs (140 to 144 atoms): 57 to 584 s each on 16 vCPUs (AMD EPYC, Intel Xeon).", "a search for a fragment's poses with the learned potential PET-MAD (104 atoms): 360 s on 16 vCPUs (AMD EPYC).", "a search for a step's saddles with the learned potential PET-MAD, 2 runs (104 to 144 atoms): 1,289 to 5,228 s each on 16 vCPUs (AMD EPYC, Intel Xeon).", "a search for a fragment's poses among spectators with the learned potential PET-MAD (144 atoms): 792 s on 16 vCPUs (Intel Xeon).", "rev-vdW-DF2 search for a saddle and its ends in our DFT code, with the learned potential PET-MAD choosing the steps (144 atoms): 4,544 s on 16 vCPUs (AMD EPYC).", "r²SCAN+rVV10 single point on a slab in our DFT code, with a search for lower electronic states, 2 runs (140 to 144 atoms): 351 to 674 s each on 16 vCPUs (AMD EPYC, Intel Xeon).", "optB88-vdW single point on a slab in our DFT code, with a search for lower electronic states, 2 runs (140 to 144 atoms): 101 to 139 s each on 16 vCPUs (AMD EPYC).", "RPBE single point on a slab in our DFT code, with a search for lower electronic states, 2 runs (140 to 144 atoms): 93 to 98 s each on 16 vCPUs (AMD EPYC).", "rev-vdW-DF2 force constants of an adsorbate by finite differences in our DFT code (144 atoms): 740 s on 16 vCPUs (AMD EPYC)."]}